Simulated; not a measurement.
{"formula": "RbSc3F10", "space_group": "Pmma", "property": "Seebeck coefficient against doping and temperature", "of": {"carriers": "holes"}, "method": {"name": "Boltzmann equation at a constant relaxation time, on HSE06's bands with spin–orbit coupling, as our own script fitted them to its levels and r²SCAN's", "program": "The DFT code and BoltzTraP2 26.3.1", "known_error": "In our only tests with gaps over 1 eV in r²SCAN, on three oxides and TiCoSb, whose gaps reach 2.2 eV, it fell short of all 14 measured coefficients, typically by a third."}, "notes": ["BoltzTraP2 interpolated the bands from 118 k-points that symmetry leaves distinct, and misses further points near the edges by about 1 meV.", "Each mass is that of one parabolic band with as many holes and the same conductivity or Seebeck coefficient.", "While one sign of carrier conducts, the coefficient depends on how the relaxation time changes with energy, and not on its length. The second set of values has scattering in proportion to the density of states, which in doped crystals missed measurements by more, nearly always falling short, and sometimes had the wrong sign.", "Doping only moves the Fermi level in the static crystal's bands, which is crude at 10²¹ per cm³. Phonon drag and polarons are left out, and whether the crystal can be so doped or so heated isn't calculated.", "The remaining notes are on the crystal's structure and ground state.", "The gap of a halide in r²SCAN is typically 25 to 35% too narrow, by our tests."], "caution": "Some of these results are doubtful; see the notes after them.", "structure": {"cell": {"a": 7.921, "b": 7.587, "c": 6.605}, "sites": [["Rb", "2e", 0.25, 0, 0.0145], ["Sc", "2b", 0, 0.5, 0], ["Sc", "4h", 0, 0.2299, 0.5], ["F", "2d", 0, 0.5, 0.5], ["F", "2f", 0.25, 0.5, 0.0745], ["F", "4i", 0.0215, 0, 0.677], ["F", "4k", 0.25, 0.2193, 0.4381], ["F", "8l", 0.0467, 0.3044, 0.8024]], "relaxed_in": "r²SCAN", "starting_structure": "a calculated one from the Materials Cloud three-dimensional crystals database, as copied in the data set Massive Atomic Diversity"}, "values": {"net_doping_per_cm3": [1e+18, 1e+19, 1e+20, 1e+21], "seebeck_coefficient_microvolt_per_K": {"300 K": [767, 569, 370, 168], "600 K": [794, 596, 397, 192], "900 K": [803, 605, 406, 201]}, "seebeck_coefficient_with_scattering_by_density_of_states_microvolt_per_K": {"300 K": [779, 580, 383, 191], "600 K": [810, 612, 413, 208], "900 K": [814, 616, 417, 211]}, "seebeck_coefficient_by_axis_microvolt_per_K": {"a": {"300 K": [681, 482, 283, 78], "600 K": [734, 535, 337, 138], "900 K": [803, 607, 410, 226]}, "b": {"300 K": [719, 521, 323, 128], "600 K": [798, 601, 403, 212], "900 K": [857, 659, 461, 269]}, "c": {"300 K": [770, 572, 373, 170], "600 K": [794, 596, 397, 192], "900 K": [800, 602, 403, 197]}}, "conductivity_over_relaxation_time_1e18_per_ohm_m_s": {"300 K": [0.0057, 0.057, 0.57, 5.6], "600 K": [0.0051, 0.051, 0.5, 4.9], "900 K": [0.0043, 0.043, 0.43, 4.1]}, "conductivity_over_relaxation_time_by_axis_1e18_per_ohm_m_s": {"a": {"300 K": [8.6e-05, 0.00085, 0.0081, 0.053], "600 K": [4.1e-05, 0.0004, 0.0039, 0.031], "900 K": [2.9e-05, 0.00029, 0.0029, 0.025]}, "b": {"300 K": [0.00095, 0.0095, 0.092, 0.73], "600 K": [0.00068, 0.0068, 0.068, 0.63], "900 K": [0.00066, 0.0066, 0.066, 0.65]}, "c": {"300 K": [0.016, 0.16, 1.6, 16], "600 K": [0.014, 0.14, 1.4, 14], "900 K": [0.012, 0.12, 1.2, 12]}}, "fermi_level_below_the_valence_band_top_eV": {"300 K": [-0.18, -0.12, -0.06, 0.02], "600 K": [-0.39, -0.27, -0.15, -0.02], "900 K": [-0.61, -0.44, -0.26, -0.06]}, "conductivity_mass_in_electron_masses": {"300 K": [4.9, 4.9, 4.9, 5.0], "600 K": [5.6, 5.6, 5.6, 5.8], "900 K": [6.5, 6.5, 6.5, 6.9]}, "seebeck_mass_in_electron_masses": {"300 K": [8.3, 8.3, 8.2, 7.2], "600 K": [5.1, 5.1, 5.1, 4.5], "900 K": [3.7, 3.7, 3.6, 3.2]}, "highest_power_factor_over_relaxation_time_1e10_W_per_m_K2_s": {"300 K": 16, "600 K": 18, "900 K": 17}, "doping_at_that_power_factor_per_cm3": {"300 K": 9e+20, "600 K": 1e+21, "900 K": 1e+21}, "seebeck_coefficient_at_that_power_factor_microvolt_per_K": {"300 K": 182, "600 K": 196, "900 K": 201}, "gap_of_these_bands_eV": 8.23}, "ground_state": {"method": "r²SCAN", "program": "dft", "energy_above_hull_meV_per_atom": 2, "magnetic_order": "none"}, "notes_on_the_results": {"notes": ["The bands are r²SCAN's, corrected by a fit to HSE06's own levels at 38 k-points. Near the edges the fit misses a point that is left out of it by about 3 meV, on average.", "The bands have a gap of 8.23 eV, against a gap of 6.39 eV in r²SCAN with spin–orbit coupling.", "Within 0.3 eV of their top, the valence bands have maxima at Γ (one valley) and at the zone-boundary point k = (0.5, 0, 0) (one valley, 0.01 eV lower). Here k is in the reciprocal axes of the conventional cell. Valleys with a barrier of under 15 meV between them count as one.", "The values without an axis are for grains of all orientations side by side. It can conduct under 5% as well along a and along b as it does at best, so the coefficient there is of little use.", "The highest power factor is sought among the dopings of 10¹⁷ to 10²¹ per cm³ that give the coefficient the carriers' own sign, and leave the Fermi level within 0.5 eV of the gap. At 900 K it is still rising at one of those limits."]}, "run_times": {"this_property": ["r²SCAN+SOC single point with band energies, 5 runs (28 atoms, 36 k-points): from 17 s (bands at 5 k-points) to 97 s (bands at 61 k-points) on 16 vCPUs (Intel Xeon), summing to 4.3 min.", "Gaussian-process model of a hybrid's correction to the bands, 3 runs: 2 to 3 s each on 4 vCPUs, summing to 7 s.", "HSE06+SOC single point with band energies, 5 runs (28 atoms, 3×3×3 k-mesh, bands at 6 k-points, light settings): 2.7 to 4.5 min each on 16 vCPUs (Intel Xeon), summing to 18 min.", "BoltzTraP2, band interpolation and Boltzmann transport (28 atoms, 34 bands, 118 irreducible k-points): 7 s on 4 vCPUs (Intel Xeon).", "BoltzTraP2, band interpolation and search for valleys (28 atoms, 34 bands, 118 irreducible k-points): 2 s on 4 vCPUs (Intel Xeon).", "Together these used 5.9 vCPU-hours."]}}